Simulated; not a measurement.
{"material": "amorphous SiO₂/largely crystalline HfO₂ with an oxide layer of Hg, at 3.6×10¹⁴ cations/cm²", "family": "thinner and thicker dipole layers between amorphous silica and largely crystalline hafnia", "design": {"dopant": "Hg", "codopant": null, "share": 50, "cations": 4}, "added_cations_1e14_per_cm2": {"Hg": 3.63}, "method": "Learned potentials made this structure. NEP89 quenched the two films, and PET-MAD relaxed them, and then, with every mass set to 25 u, melted the middle of the stack at 5000 K, held it at 3200 K for 4.5 ps, cooled it to 1400 K in 9 ps and then to 100 K, and relaxed it. r²SCAN at 500 eV (PAW, Γ point, dipole correction) then relaxed it for up to 12 steps, towards 0.12 eV/Å. Atoms tagged 0 stayed where the potentials put them, and those tagged 2 moved as one body. The undoped stacks' and crystalline oxides' values were calculated beforehand in the DFT code, with the same PAW files. A threshold shift is the vacuum step of a blank, which is the same stack with a layer of HfO₂, less this stack's. The blank's layer has as many cations as this one. What HSE06 adds to the blank is taken from a blank with eight. No cell was tested for whether bonds still join the silica to the hafnia.", "check_against_measurements": "At this dose the method failed its check. With La, Al and Y, mean shifts from the blank were 0.165 V off, where predicting no shift gives 0.166, though the three came out in the measured order. From the stack with no layer, which wasn't the check's zero, they were 0.05 V off. The measured values were interpolated or scaled from other doses, and the other elements and quantities are unchecked at this one. No measured shift was compared for Hg.", "limits": "There is no silicon channel, gate metal or fixed charge, and the layer was put at the interface by hand. The potentials have no explicit long-range electrostatics. PET-MAD's energies favour large dipoles more than r²SCAN's do, so it probably exaggerates differences between layers. The slab's free faces can set its gap. The melt's height is fixed by an assumed volume for each oxide, which the added thickness mostly repeats.", "note": "This is one small glass. Its step scatters from glass to glass by 0.6 to 1.2 V, depending on the layer, so only the mean of many is a prediction. A state's shares are as the DFT code divides it among the atoms, and another division would give other shares.", "zero_of_the_shifts": "The blank only adds HfO₂ to HfO₂, which should shift nothing, yet its vacuum step lies 0.21 ± 0.05 V from that of the stack with no layer, for an unknown cause. So the zero of these shifts is unsure by about that much, and those from the blank were mostly more negative than the measured ones.", "threshold_shift_of_all_cells_V": {"mean": -0.625, "standard_error": 0.087, "cells": 96, "mean_from_the_stack_with_no_layer": -0.365}, "left_out_of_the_mean_because": "the gap was under 0.2 eV", "r2SCAN": {"vacuum_step_hafnia_less_silica_eV": -0.917, "slab_gap_eV": 0.003, "highest_filled_state_shares": {"O": 0.95, "Si": 0.05, "Hf": 0.0, "Hg": 0.0}, "lowest_empty_state_shares": {"O": 0.95, "Si": 0.0, "Hf": 0.05, "Hg": 0.01}, "threshold_shift_V": -0.743, "largest_force_left_eV_per_angstrom": 0.116, "dopants": {"Hg": {"effective_coordination_number": 1.91, "oxygen_bond_angstrom": 2.142, "share_of_its_oxygens_on_Si": 0.33, "share_of_its_oxygens_on_Hf": 0.83}}, "Si_O_Si_bridges": 45, "oxygens_on_one_Si": 6, "O_O_bonds": 0}, "structure_from_the_learned_potentials": {"cell_angstrom": [10.5, 10.5, 28.0], "elements": "O Si O O O O Si O O O Si O O O Si O O Si O Si O Si O O O Si O Si Si O Si Si O O O O Si O O O O O Si O O O O O Si Si Si Si O O O O O O O O Si O O Si Si Si O O Si O Si O O Hf O Hf Hf Hf Hf O Hf O Hf Hf O O Hf O Hf O Hf O Hf O O Hf O O O Hf O Hf O O O O O O O O O O Hf O O O O O O O O O O O Hf Hf Hf O Hf O O Hf O O O O Hf O Hf O Hf O O O Hg O O O O Hg Hg Hg", "tags": "01010000100110100100010101110100001000111101111011010101101111101001001111221122122112121211222211111221222112212122211112221221111212111222212111111111", "positions_angstrom": [[2.121, 7.28, 5.313], [6.339, 8.747, 10.075], [10.264, 1.556, 8.048], [3.837, 8.677, 15.342], [2.691, 8.242, 7.803], [8.355, 8.876, 6.868], [4.831, 10.38, 6.197], [0.05, 10.174, 6.088], [7.314, 9.852, 10.796], [6.27, 8.581, 8.436], [0.687, 0.964, 6.825], [2.486, 9.383, 11.55], [1.62, 2.693, 9.876], [10.127, 7.461, 5.684], [2.08, 7.828, 11.382], [0.096, 8.623, 8.1], [5.405, 4.219, 6.463], [5.822, 4.391, 9.753], [1.073, 3.748, 7.653], [0.381, 2.865, 8.808], [3.674, 9.359, 5.619], [9.408, 2.585, 11.39], [3.021, 3.514, 5.79], [9.208, 8.961, 12.43], [0.8, 4.905, 5.329], [6.889, 3.788, 13.044], [8.26, 3.3, 12.265], [4.36, 1.971, 12.933], [0.868, 6.426, 5.897], [6.017, 2.861, 9.449], [1.425, 3.586, 6.078], [3.498, 0.993, 8.42], [4.831, 1.484, 5.723], [4.603, 10.494, 7.789], [9.618, 6.759, 14.021], [6.742, 6.724, 6.706], [9.913, 8.779, 6.638], [4.023, 2.496, 8.022], [3.381, 0.742, 9.987], [2.152, 4.752, 11.515], [5.674, 2.828, 12.533], [9.076, 6.472, 11.508], [6.857, 8.356, 6.95], [4.736, 4.755, 10.945], [3.409, 6.976, 11.702], [9.649, 3.185, 9.873], [7.322, 4.979, 10.133], [1.055, 6.288, 7.516], [3.625, 5.367, 11.898], [7.504, 6.061, 11.29], [1.317, 7.613, 8.406], [9.802, 7.474, 12.555], [0.813, 2.128, 5.675], [0.911, 7.529, 12.446], [2.126, 0.716, 7.567], [4.492, 0.429, 12.395], [2.984, 2.447, 12.202], [6.137, 9.443, 5.954], [9.176, 0.982, 11.497], [1.461, 7.391, 9.967], [3.836, 10.192, 11.114], [0.351, 2.914, 12.155], [3.979, 5.158, 13.478], [5.452, 5.758, 7.076], [8.254, 10.259, 12.08], [3.242, 7.932, 6.285], [4.287, 6.706, 6.47], [4.834, 9.125, 10.485], [4.372, 2.923, 6.479], [5.309, 5.519, 8.683], [1.795, 3.177, 11.415], [6.694, 7.384, 10.866], [5.493, 7.28, 17.592], [7.869, 3.363, 16.481], [2.54, 3.376, 20.666], [4.29, 4.79, 21.152], [4.673, 3.036, 16.153], [9.416, 1.5, 18.544], [4.29, 10.037, 21.165], [6.045, 5.902, 20.871], [5.946, 5.64, 18.475], [9.539, 3.372, 20.67], [0.79, 4.787, 21.152], [2.364, 5.427, 17.757], [0.935, 2.011, 18.33], [2.54, 0.65, 20.869], [9.681, 5.335, 18.241], [4.289, 8.663, 22.637], [0.974, 8.568, 17.854], [7.786, 3.414, 22.624], [4.325, 8.845, 17.377], [6.892, 5.397, 12.654], [9.541, 2.121, 22.253], [2.539, 8.624, 20.682], [4.287, 3.418, 22.622], [0.791, 10.036, 21.165], [7.609, 0.176, 13.522], [7.812, 5.219, 19.086], [0.69, 10.141, 19.062], [7.497, 0.009, 15.555], [6.467, 1.761, 16.294], [7.792, 4.788, 21.155], [0.79, 6.222, 22.682], [0.672, 5.823, 16.698], [4.291, 0.979, 22.682], [6.037, 3.378, 20.668], [6.038, 8.625, 20.682], [9.41, 2.835, 14.945], [8.492, 5.505, 16.469], [0.791, 0.978, 22.683], [0.793, 3.416, 22.622], [7.923, 8.612, 15.634], [2.541, 7.369, 22.261], [6.888, 3.728, 14.636], [7.796, 6.222, 22.685], [9.54, 0.645, 20.874], [6.042, 0.65, 20.871], [0.953, 4.905, 19.081], [4.136, 2.0, 14.524], [2.522, 10.03, 17.285], [3.258, 4.398, 16.34], [9.542, 5.9, 20.867], [9.538, 8.621, 20.68], [4.29, 6.223, 22.681], [6.174, 0.898, 18.393], [7.789, 10.035, 21.167], [6.041, 2.126, 22.252], [0.372, 8.688, 16.015], [2.514, 1.006, 18.636], [7.835, 10.494, 19.054], [4.151, 1.984, 17.783], [2.541, 2.126, 22.251], [2.683, 7.439, 17.856], [2.539, 5.902, 20.866], [5.94, 9.993, 16.893], [9.542, 3.416, 17.632], [9.337, 7.365, 16.021], [7.791, 0.976, 22.687], [9.542, 7.368, 22.261], [0.791, 8.663, 22.637], [6.042, 7.371, 22.262], [4.144, 5.053, 19.006], [7.786, 8.662, 22.638], [4.419, 10.188, 19.039], [3.936, 6.878, 14.481], [6.044, 4.297, 17.021], [9.741, 7.462, 18.062], [7.535, 2.41, 18.432], [8.98, 0.795, 16.662], [2.279, 10.119, 14.761], [0.447, 1.402, 14.777], [9.854, 4.692, 14.302]]}, "structure_after_r2SCAN": {"cell_angstrom": [10.5, 10.5, 28.0], "elements": "O Si O O O O Si O O O Si O O O Si O O Si O Si O Si O O O Si O Si Si O Si Si O O O O Si O O O O O Si O O O O O Si Si Si Si O O O O O O O O Si O O Si Si Si O O Si O Si O O Hf O Hf Hf Hf Hf O Hf O Hf Hf O O Hf O Hf O Hf O Hf O O Hf O O O Hf O Hf O O O O O O O O O O Hf O O O O O O O O O O O Hf Hf Hf O Hf O O Hf O O O O Hf O Hf O Hf O O O Hg O O O O Hg Hg Hg", "tags": "01010000100110100100010101110100001000111101111011010101101111101001001111221122122112121211222211111221222112212122211112221221111212111222212111111111", "positions_angstrom": [[2.121, 7.28, 5.313], [6.323, 8.695, 10.068], [10.264, 1.556, 8.048], [3.946, 8.582, 15.278], [2.691, 8.242, 7.803], [8.355, 8.876, 6.868], [4.831, 10.38, 6.197], [0.05, 10.174, 6.088], [7.295, 9.802, 10.768], [6.27, 8.581, 8.436], [0.687, 0.964, 6.825], [2.495, 9.345, 11.548], [1.632, 2.651, 9.854], [10.127, 7.461, 5.684], [2.087, 7.79, 11.379], [0.096, 8.623, 8.1], [5.405, 4.219, 6.463], [5.779, 4.385, 9.739], [1.073, 3.748, 7.653], [0.381, 2.865, 8.808], [3.674, 9.359, 5.619], [9.433, 2.536, 11.368], [3.021, 3.514, 5.79], [9.222, 8.927, 12.363], [0.8, 4.905, 5.329], [6.92, 3.723, 13.015], [8.3, 3.265, 12.243], [4.41, 1.926, 12.884], [0.868, 6.426, 5.897], [5.976, 2.86, 9.32], [1.425, 3.586, 6.078], [3.498, 0.993, 8.42], [4.831, 1.484, 5.723], [4.603, 10.494, 7.789], [9.61, 6.73, 13.973], [6.742, 6.724, 6.706], [9.913, 8.779, 6.638], [4.023, 2.496, 8.022], [3.401, 0.716, 9.98], [2.112, 4.693, 11.518], [5.719, 2.779, 12.443], [9.067, 6.427, 11.469], [6.857, 8.356, 6.95], [4.672, 4.67, 10.9], [3.398, 6.909, 11.694], [9.664, 3.199, 9.875], [7.286, 4.887, 10.153], [1.055, 6.288, 7.516], [3.589, 5.298, 11.884], [7.497, 6.007, 11.286], [1.317, 7.613, 8.406], [9.801, 7.44, 12.507], [0.813, 2.128, 5.675], [0.909, 7.481, 12.424], [2.126, 0.716, 7.567], [4.532, 0.382, 12.354], [3.021, 2.408, 12.181], [6.137, 9.443, 5.954], [9.167, 0.939, 11.411], [1.466, 7.373, 9.96], [3.843, 10.144, 11.096], [0.377, 2.798, 12.137], [3.992, 5.055, 13.437], [5.452, 5.758, 7.076], [8.262, 10.22, 12.02], [3.242, 7.932, 6.285], [4.287, 6.706, 6.47], [4.812, 9.051, 10.47], [4.372, 2.923, 6.479], [5.309, 5.519, 8.683], [1.807, 3.107, 11.405], [6.678, 7.312, 10.829], [5.63, 7.158, 17.504], [7.985, 3.254, 16.421], [2.643, 3.181, 20.576], [4.393, 4.595, 21.062], [4.776, 2.949, 16.117], [9.5, 1.345, 18.464], [4.393, 9.842, 21.076], [6.147, 5.707, 20.782], [6.062, 5.531, 18.415], [9.642, 3.177, 20.58], [0.893, 4.593, 21.062], [2.511, 5.306, 17.742], [1.021, 1.802, 18.139], [2.643, 0.455, 20.78], [9.796, 5.244, 18.194], [4.392, 8.468, 22.547], [1.12, 8.421, 17.754], [7.889, 3.22, 22.535], [4.448, 8.709, 17.289], [6.894, 5.34, 12.649], [9.644, 1.926, 22.164], [2.642, 8.429, 20.592], [4.39, 3.223, 22.533], [0.894, 9.841, 21.076], [7.607, 0.142, 13.446], [7.922, 5.076, 19.013], [0.784, 9.979, 18.985], [7.528, -0.042, 15.474], [6.538, 1.673, 16.27], [7.895, 4.593, 21.065], [0.893, 6.027, 22.593], [0.789, 5.788, 16.687], [4.394, 0.784, 22.592], [6.14, 3.183, 20.578], [6.141, 8.43, 20.592], [9.544, 2.842, 14.912], [8.619, 5.402, 16.423], [0.894, 0.783, 22.594], [0.896, 3.222, 22.533], [8.02, 8.581, 15.577], [2.643, 7.174, 22.171], [6.931, 3.6, 14.599], [7.899, 6.027, 22.596], [9.643, 0.45, 20.784], [6.145, 0.455, 20.782], [1.063, 4.735, 19.003], [4.238, 1.942, 14.476], [2.63, 9.892, 17.213], [3.342, 4.298, 16.289], [9.644, 5.705, 20.778], [9.641, 8.426, 20.591], [4.393, 6.028, 22.591], [6.262, 0.78, 18.341], [7.892, 9.84, 21.078], [6.144, 1.931, 22.163], [0.458, 8.561, 15.946], [2.631, 0.856, 18.56], [7.93, 10.349, 18.965], [4.239, 1.862, 17.733], [2.644, 1.932, 22.161], [2.835, 7.308, 17.793], [2.642, 5.707, 20.777], [6.032, 9.891, 16.836], [9.647, 3.296, 17.626], [9.38, 7.304, 15.981], [7.894, 0.782, 22.597], [9.645, 7.173, 22.171], [0.893, 8.468, 22.547], [6.145, 7.176, 22.173], [4.262, 4.914, 18.937], [7.888, 8.467, 22.549], [4.505, 10.05, 18.964], [4.004, 6.777, 14.444], [6.158, 4.195, 16.97], [9.845, 7.364, 18.024], [7.654, 2.283, 18.387], [9.029, 0.764, 16.549], [2.345, 10.04, 14.704], [0.55, 1.366, 14.765], [9.898, 4.682, 14.214]]}, "run_times": ["melt and quench of 2 cells with the learned potential PET-MAD, 64 runs (152 atoms): 1,968 to 5,319 s each on 4 vCPUs (AMD EPYC, Intel Xeon).", "r²SCAN relaxation, 122 runs (152 atoms): 125 to 1,780 s each on 16 vCPUs (AMD EPYC, Intel Xeon).", "HSE06 single point, 4 runs (152 atoms): 335 to 426 s each on 16 vCPUs (AMD EPYC)."]}